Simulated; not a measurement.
{"material": "amorphous SiO₂/largely crystalline HfO₂ with an oxide layer of 50% Mg and 50% Sr, at 10.9×10¹⁴ cations/cm²", "family": "thinner and thicker dipole layers between amorphous silica and largely crystalline hafnia", "design": {"dopant": "Mg", "codopant": "Sr", "share": 50, "cations": 12}, "added_cations_1e14_per_cm2": {"Mg": 5.44, "Sr": 5.44}, "method": "Learned potentials made this structure. NEP89 quenched the two films, and PET-MAD relaxed them, and then, with every mass set to 25 u, melted the middle of the stack at 5000 K, held it at 3200 K for 4.5 ps, cooled it to 1400 K in 9 ps and then to 100 K, and relaxed it. r²SCAN at 500 eV (PAW, Γ point, dipole correction) then relaxed it for up to 12 steps, towards 0.12 eV/Å. Atoms tagged 0 stayed where the potentials put them, and those tagged 2 moved as one body. The undoped stacks' and crystalline oxides' values were calculated beforehand in the DFT code, with the same PAW files. A threshold shift is the vacuum step of a blank, which is the same stack with a layer of HfO₂, less this stack's. The blank's layer has as many cations as this one. What HSE06 adds to the blank is taken from a blank with eight. No cell was tested for whether bonds still join the silica to the hafnia.", "check_against_measurements": "At this dose the method failed its check. With La, Al and Y, mean shifts from the blank were 0.37 V off, where predicting no shift gives 0.29, though the three came out in the measured order. From the stack with no layer, which wasn't the check's zero, they were 0.20 V off. The measured values were interpolated or scaled from other doses, and the other elements and quantities are unchecked at this one. Measured with Mg alone, in other stacks: −0.2 V (Ritzenthaler et al., ICICDT 2015) and −0.5 V (Sato et al., VLSI Symposium 2008), both at unknown doses. Measured with Sr alone, in other stacks: the most negative of five caps of unknown dose (Kirsch et al., Applied Physics Letters, 2008), whose shifts were 0.25 to 0.6 V in size (Sivasubramani et al., VLSI Symposium 2007).", "limits": "There is no silicon channel, gate metal or fixed charge, and the layer was put at the interface by hand. The potentials have no explicit long-range electrostatics. PET-MAD's energies favour large dipoles more than r²SCAN's do, so it probably exaggerates differences between layers. The slab's free faces can set its gap. The melt's height is fixed by an assumed volume for each oxide, which the added thickness mostly repeats.", "note": "This is one small glass. Its step scatters from glass to glass by 0.6 to 1.2 V, depending on the layer, so only the mean of many is a prediction. A state's shares are as the DFT code divides it among the atoms, and another division would give other shares.", "zero_of_the_shifts": "The blank only adds HfO₂ to HfO₂, which should shift nothing, yet its vacuum step lies 0.41 ± 0.05 V from that of the stack with no layer, for an unknown cause. So the zero of these shifts is unsure by about that much, and those from the blank were mostly more negative than the measured ones.", "threshold_shift_of_all_cells_V": {"mean": -1.234, "standard_error": 0.091, "cells": 128, "mean_from_the_stack_with_no_layer": -0.824}, "r2SCAN": {"vacuum_step_hafnia_less_silica_eV": 0.632, "slab_gap_eV": 3.043, "highest_filled_state_shares": {"Si": 0.0, "O": 0.95, "Hf": 0.04, "Sr": 0.0, "Mg": 0.0}, "lowest_empty_state_shares": {"Si": 0.1, "O": 0.61, "Hf": 0.01, "Sr": 0.18, "Mg": 0.1}, "threshold_shift_V": -1.947, "largest_force_left_eV_per_angstrom": 0.103, "dopants": {"Mg": {"effective_coordination_number": 4.06, "oxygen_bond_angstrom": 1.993, "share_of_its_oxygens_on_Si": 0.57, "share_of_its_oxygens_on_Hf": 0.38}, "Sr": {"effective_coordination_number": 4.42, "oxygen_bond_angstrom": 2.495, "share_of_its_oxygens_on_Si": 0.44, "share_of_its_oxygens_on_Hf": 0.48}}, "Si_O_Si_bridges": 43, "oxygens_on_one_Si": 11, "O_O_bonds": 0}, "structure_from_the_learned_potentials": {"cell_angstrom": [10.5, 10.5, 30.0], "elements": "Si Si Si Si O Si O O O O O O O O Si O Si O O O O Si Si O Si O Si Si O Si O Si O O Si O O Si Si O Si O O O Si O Si O O O O O O O O Si O O O Si O O O O O O Si O O O Si O O O O Hf Hf Hf O O Hf O Hf O Hf O O Hf O O Hf Hf O O Hf Hf O O Hf Hf O O O O Hf O O Hf O Hf O O Hf O O O O O O O Hf O O O O Hf Hf O O O O O Hf Hf O O O O O O O O Hf Hf O Sr Sr Sr Mg Mg O Mg O O O O Sr Mg O O O O Sr Mg O Mg Sr O", "tags": "101101010100101010011001100100000010100100011100110111110010110101011110122222222111122111122121111111221112212121212212111211212211122212122222111111111111111111111111", "positions_angstrom": [[4.002, 1.772, 13.883], [0.029, 0.477, 6.447], [2.805, 4.654, 13.831], [1.319, 0.941, 10.003], [0.359, 4.674, 5.808], [8.828, 1.514, 10.812], [9.82, 3.483, 7.83], [3.94, 3.398, 13.959], [0.684, 6.24, 8.018], [4.638, 1.01, 15.125], [0.181, 1.954, 5.796], [3.672, 9.9, 8.1], [10.141, 7.444, 10.25], [10.15, 7.222, 5.819], [4.51, 3.937, 9.719], [7.643, 7.976, 5.897], [10.328, 6.1, 9.393], [6.54, 6.491, 7.695], [8.519, 3.264, 5.527], [5.218, 0.044, 10.233], [3.392, 9.342, 13.178], [5.299, 6.483, 8.707], [2.772, 0.63, 7.498], [1.769, 4.234, 12.567], [5.658, 1.34, 11.147], [7.267, 3.893, 7.75], [9.726, 9.904, 8.968], [1.874, 5.036, 11.134], [4.418, 3.445, 8.199], [9.18, 8.419, 6.324], [9.658, 9.838, 5.648], [4.358, 3.107, 6.628], [4.987, 6.878, 5.616], [2.139, 1.494, 8.726], [0.428, 9.442, 15.76], [1.559, 10.446, 6.656], [2.441, 1.211, 13.655], [0.732, 6.16, 6.388], [6.57, 6.749, 6.107], [5.342, 8.018, 9.344], [3.713, 6.039, 6.279], [9.44, 8.628, 7.943], [3.912, 6.239, 7.883], [5.232, 2.769, 10.537], [4.316, 9.34, 9.544], [1.929, 8.977, 15.486], [8.556, 4.02, 8.705], [9.779, 0.637, 7.892], [4.951, 1.306, 12.624], [0.858, 9.685, 12.391], [2.232, 6.563, 5.886], [0.005, 1.743, 10.388], [5.417, 5.33, 9.836], [9.447, 1.197, 12.48], [8.407, 2.963, 9.979], [9.918, 10.225, 13.072], [7.074, 5.351, 5.457], [8.817, 5.601, 9.028], [7.237, 1.332, 11.462], [9.993, 3.36, 6.219], [0.498, 4.903, 10.284], [2.43, 0.74, 11.172], [3.708, 4.437, 5.931], [0.762, 9.885, 9.591], [3.584, 1.677, 6.54], [1.841, 4.697, 15.099], [7.146, 3.866, 6.125], [3.066, 4.299, 10.314], [3.232, 8.737, 10.557], [8.714, 10.389, 10.128], [2.36, 10.429, 12.6], [5.812, 2.971, 5.895], [9.869, 3.011, 18.546], [0.675, 6.756, 24.491], [7.678, 6.756, 24.483], [4.178, 0.137, 23.013], [5.927, 2.802, 24.113], [7.677, 0.139, 23.015], [5.927, 4.272, 22.721], [9.43, 6.8, 22.528], [9.426, 2.801, 24.12], [5.956, 0.265, 18.964], [4.112, 9.655, 18.985], [0.67, 2.958, 20.763], [0.674, 9.675, 19.149], [5.928, 6.8, 22.528], [9.428, 4.272, 22.729], [4.154, 4.338, 19.304], [2.449, 0.378, 18.906], [4.168, 5.67, 20.9], [7.683, 9.644, 19.43], [7.678, 5.387, 23.01], [7.673, 3.949, 24.541], [0.672, 5.644, 20.876], [0.678, 5.389, 23.016], [6.003, 7.63, 16.799], [5.571, 3.056, 18.712], [7.729, 8.214, 20.812], [0.755, 4.33, 19.276], [2.46, 1.763, 20.428], [2.438, 3.186, 18.882], [8.755, 2.167, 15.703], [2.424, 1.552, 22.531], [2.426, 9.525, 22.729], [9.386, 1.899, 20.434], [0.672, 0.401, 20.802], [9.225, 0.486, 18.952], [0.675, 0.139, 23.016], [5.929, 1.549, 22.53], [5.989, 6.923, 20.368], [2.424, 6.803, 22.532], [6.341, 8.238, 18.73], [4.177, 5.388, 23.012], [7.66, 6.454, 16.428], [4.179, 6.754, 24.486], [6.805, 8.897, 15.477], [9.426, 9.524, 22.724], [4.178, 3.947, 24.539], [4.148, 0.416, 20.831], [5.928, 9.521, 22.724], [5.899, 1.828, 20.34], [7.665, 0.439, 20.961], [7.702, 5.711, 20.738], [0.677, 1.506, 24.491], [9.818, 5.814, 18.658], [9.416, 6.981, 20.407], [2.427, 2.801, 24.116], [7.682, 2.876, 20.354], [7.676, 9.198, 24.541], [0.674, 9.199, 24.542], [2.223, 8.375, 18.704], [2.42, 5.684, 18.845], [2.4, 7.081, 20.358], [2.426, 8.051, 24.117], [4.178, 9.196, 24.54], [0.677, 3.949, 24.543], [4.157, 2.956, 20.804], [7.677, 1.506, 24.49], [4.204, 8.159, 20.348], [4.176, 1.505, 24.485], [2.427, 4.274, 22.727], [9.427, 1.552, 22.534], [5.928, 8.05, 24.113], [9.426, 8.05, 24.114], [4.366, 9.018, 17.065], [0.04, 2.882, 14.298], [7.884, 7.692, 11.279], [7.141, 0.602, 14.681], [1.323, 8.29, 10.686], [8.22, 7.764, 14.608], [7.559, 6.526, 13.229], [3.469, 7.539, 12.355], [0.313, 10.342, 17.104], [0.631, 8.178, 20.616], [8.737, 9.164, 13.071], [5.572, 5.782, 18.735], [7.628, 4.365, 18.385], [9.263, 7.128, 17.288], [9.938, 8.139, 15.748], [2.081, 6.605, 11.379], [4.766, 6.416, 15.945], [9.338, 8.43, 18.772], [2.544, 6.819, 16.588], [9.622, 1.491, 17.293], [10.39, 0.043, 14.6], [3.708, 9.758, 15.373], [6.023, 5.24, 14.358], [3.735, 5.903, 13.402]]}, "structure_after_r2SCAN": {"cell_angstrom": [10.5, 10.5, 30.0], "elements": "Si Si Si Si O Si O O O O O O O O Si O Si O O O O Si Si O Si O Si Si O Si O Si O O Si O O Si Si O Si O O O Si O Si O O O O O O O O Si O O O Si O O O O O O Si O O O Si O O O O Hf Hf Hf O O Hf O Hf O Hf O O Hf O O Hf Hf O O Hf Hf O O Hf Hf O O O O Hf O O Hf O Hf O O Hf O O O O O O O Hf O O O O Hf Hf O O O O O Hf Hf O O O O O O O O Hf Hf O Sr Sr Sr Mg Mg O Mg O O O O Sr Mg O O O O Sr Mg O Mg Sr O", "tags": "101101010100101010011001100100000010100100011100110111110010110101011110122222222111122111122121111111221112212121212212111211212211122212122222111111111111111111111111", "positions_angstrom": [[3.986, 1.831, 13.857], [0.029, 0.477, 6.447], [2.82, 4.712, 13.807], [1.306, 0.951, 9.996], [0.359, 4.674, 5.808], [8.817, 1.538, 10.792], [9.82, 3.483, 7.83], [3.936, 3.448, 13.932], [0.684, 6.24, 8.018], [4.596, 1.092, 15.118], [0.181, 1.954, 5.796], [3.672, 9.9, 8.1], [10.126, 7.482, 10.23], [10.15, 7.222, 5.819], [4.486, 3.948, 9.717], [7.643, 7.976, 5.897], [10.318, 6.121, 9.398], [6.54, 6.491, 7.695], [8.519, 3.264, 5.527], [5.214, 0.047, 10.23], [3.368, 9.382, 13.153], [5.299, 6.483, 8.707], [2.772, 0.63, 7.498], [1.774, 4.265, 12.556], [5.639, 1.352, 11.138], [7.267, 3.893, 7.75], [9.726, 9.904, 8.968], [1.868, 5.067, 11.133], [4.418, 3.445, 8.199], [9.18, 8.419, 6.324], [9.658, 9.838, 5.648], [4.358, 3.107, 6.628], [4.987, 6.878, 5.616], [2.139, 1.494, 8.726], [0.348, 9.627, 15.727], [1.559, 10.446, 6.656], [2.424, 1.27, 13.626], [0.732, 6.16, 6.388], [6.57, 6.749, 6.107], [5.336, 8.024, 9.333], [3.713, 6.039, 6.279], [9.44, 8.628, 7.943], [3.912, 6.239, 7.883], [5.189, 2.77, 10.525], [4.312, 9.347, 9.543], [1.847, 9.161, 15.44], [8.556, 4.02, 8.705], [9.779, 0.637, 7.892], [4.944, 1.327, 12.614], [0.822, 9.747, 12.376], [2.232, 6.563, 5.886], [-0.012, 1.757, 10.331], [5.408, 5.326, 9.826], [9.426, 1.28, 12.419], [8.401, 2.99, 9.981], [9.879, 10.319, 13.036], [7.074, 5.351, 5.457], [8.817, 5.601, 9.028], [7.218, 1.354, 11.412], [9.993, 3.36, 6.219], [0.479, 4.935, 10.301], [2.414, 0.767, 11.163], [3.708, 4.437, 5.931], [0.763, 9.893, 9.58], [3.584, 1.677, 6.54], [1.867, 4.796, 15.076], [7.146, 3.866, 6.125], [3.035, 4.32, 10.278], [3.224, 8.759, 10.546], [8.707, 10.396, 10.113], [2.33, 10.47, 12.599], [5.812, 2.971, 5.895], [9.742, 3.275, 18.479], [0.545, 7.048, 24.418], [7.549, 7.047, 24.411], [4.048, 0.429, 22.941], [5.798, 3.093, 24.041], [7.548, 0.43, 22.942], [5.798, 4.564, 22.648], [9.3, 7.092, 22.456], [9.297, 3.093, 24.048], [5.823, 0.502, 18.902], [3.962, 9.932, 18.945], [0.539, 3.246, 20.705], [0.544, 9.935, 19.107], [5.799, 7.091, 22.456], [9.299, 4.564, 22.657], [4.025, 4.593, 19.229], [2.311, 0.65, 18.836], [4.051, 5.947, 20.813], [7.566, 9.908, 19.377], [7.548, 5.678, 22.938], [7.544, 4.241, 24.468], [0.551, 5.931, 20.803], [0.548, 5.68, 22.944], [5.875, 7.809, 16.786], [5.449, 3.315, 18.626], [7.614, 8.503, 20.776], [0.626, 4.596, 19.22], [2.326, 2.041, 20.362], [2.307, 3.448, 18.809], [8.731, 2.346, 15.612], [2.295, 1.844, 22.459], [2.297, 9.817, 22.657], [9.26, 2.169, 20.375], [0.539, 0.69, 20.731], [9.114, 0.741, 18.89], [0.546, 0.431, 22.944], [5.8, 1.841, 22.458], [5.866, 7.197, 20.302], [2.294, 7.095, 22.46], [6.296, 8.456, 18.669], [4.048, 5.679, 22.94], [7.551, 6.636, 16.333], [4.05, 7.046, 24.414], [6.711, 9.093, 15.479], [9.297, 9.815, 22.652], [4.049, 4.238, 24.467], [4.016, 0.695, 20.749], [5.799, 9.813, 22.652], [5.774, 2.088, 20.267], [7.535, 0.728, 20.882], [7.573, 5.992, 20.637], [0.547, 1.798, 24.419], [9.698, 6.076, 18.597], [9.292, 7.262, 20.35], [2.298, 3.092, 24.044], [7.555, 3.149, 20.288], [7.546, 9.489, 24.469], [0.545, 9.49, 24.469], [2.089, 8.634, 18.644], [2.296, 5.943, 18.782], [2.276, 7.347, 20.297], [2.297, 8.343, 24.045], [4.048, 9.488, 24.468], [0.548, 4.241, 24.471], [4.037, 3.23, 20.725], [7.548, 1.798, 24.418], [4.088, 8.432, 20.268], [4.047, 1.796, 24.413], [2.298, 4.565, 22.655], [9.297, 1.844, 22.462], [5.798, 8.341, 24.041], [9.297, 8.342, 24.042], [4.267, 9.185, 17.052], [0.107, 2.911, 14.306], [7.83, 7.836, 11.248], [7.091, 0.783, 14.722], [1.308, 8.312, 10.708], [8.074, 7.942, 14.586], [7.294, 6.806, 13.178], [3.503, 7.57, 12.341], [0.209, 10.558, 17.038], [0.505, 8.462, 20.564], [8.706, 9.261, 13.027], [5.427, 6.073, 18.622], [7.514, 4.636, 18.378], [9.124, 7.372, 17.241], [9.85, 8.334, 15.697], [2.084, 6.636, 11.364], [4.633, 6.657, 15.839], [9.216, 8.689, 18.708], [2.424, 7.001, 16.556], [9.531, 1.738, 17.255], [10.344, 0.205, 14.538], [3.662, 9.856, 15.344], [5.996, 5.387, 14.427], [3.766, 5.919, 13.324]]}, "run_times": ["melt and quench of 2 cells with the learned potential PET-MAD, 64 runs (168 atoms): 3,238 to 5,884 s each on 4 vCPUs (AMD EPYC, Intel Xeon).", "r²SCAN relaxation, 128 runs (168 atoms): 125 to 979 s each on 16 vCPUs (AMD EPYC, Intel Xeon).", "HSE06 single point, 4 runs (168 atoms): 448 to 914 s each on 16 vCPUs (AMD EPYC, Intel Xeon)."]}